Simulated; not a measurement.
{"formula": "PbSnIBr3", "space_group": "Cmcm", "property": "one free layer's structure and bands, and the energy to peel it off the crystal", "method": {"name": "r²SCAN+rVV10, with HSE06 for the gap that is marked so", "program": "dft", "known_error": "In our tests its exfoliation energies lay within the wide scatter of measurements for three crystals and 35% under the one measurement for a fourth, the gaps of 11 monolayers were on average a fifth narrower than tunnelling spectra give on a substrate (which itself narrows them), and the ionisation energies of three dichalcogenides were within 0.15 eV of the usual values on a substrate, so that with the narrow gaps their affinities came out 0.4 to 0.6 eV too large, while wide-gap BN's ionisation energy was 1.5 eV too small. Those tests were all without HSE06."}, "notes": ["X lies along the layer's a, and Y along its b.", "Here k is in the reciprocal vectors of the layer's cell.", "The layer's other figures leave out spin–orbit coupling.", "The shortest contact between the crystal's layers is I–Br.", "The layer was relaxed with about 14 Å of vacuum between its images, keeping its symmetry, and wasn't tested for distortions or unstable vibrations. Its cell is converged to about 0.3% by its stress, with any steps made between relaxations in fixed cells.", "The space group and the ground state are the bulk crystal's, as are the sizes of the errors in the later notes, though their warnings about the method hold for the layer too.", "The remaining notes are on the crystal's structure and ground state.", "Without spin–orbit coupling, the gap in r²SCAN+rVV10 of a compound of Pb, Bi or Po can be far wider than the real one, as it is in PbTe and Bi₂Te₃.", "With spin–orbit coupling a gap in r²SCAN+rVV10 is usually too narrow, so it needn't be nearer the real one than the gap without."], "caution": "Some of these results are doubtful; see the notes after them.", "values": {"exfoliation_energy_meV_per_Å2": 8.5, "exfoliation_energy_meV_per_atom": 38, "exfoliation_energy_from_a_better_stacking_meV_per_Å2": 11.1, "layer_band_gap_eV": 2.37, "layer_gap_is_direct": false, "layer_least_direct_gap_eV": 2.54, "layer_valence_top_at": "a point near k = (0.15, 0.28)", "layer_conduction_bottom_at": "X", "layer_band_gap_hse06_eV": 2.75, "layer_band_gap_with_spin_orbit_eV": 1.82, "layer_ionisation_energy_eV": 6.39, "layer_electron_affinity_eV": 4.02, "layer_magnetic_order": "none", "layer_thickness_between_outermost_nuclei_Å": 9.01, "layer_strain_when_freed_percent": {"least": -2.5, "greatest": -0.2}, "layer_spacing_in_the_crystal_Å": 8.42, "shortest_contact_between_layers_Å": 3.82}, "structure": {"free_layer": {"layer_group_in_its_standard_setting": "pmma", "cell": {"a": 4.351, "b": 12.105, "gamma": 90.0}, "columns": ["element", "x", "y", "height_Å"], "atoms": [["Pb", 0.0, 0.0, 0.0], ["Pb", 0.0, 0.5, 0.0], ["Sn", 0.5, 0.25, -2.427], ["Sn", 0.5, 0.75, 2.427], ["I", 0.0, 0.25, -4.507], ["I", 0.0, 0.75, 4.507], ["Br", 0.5, 0.0027, -2.114], ["Br", 0.5, 0.4973, -2.114], ["Br", 0.0, 0.75, -0.001], ["Br", 0.0, 0.25, 0.001], ["Br", 0.5, 0.5027, 2.114], ["Br", 0.5, 0.9973, 2.114]], "relaxed_in": "r²SCAN+rVV10"}, "bulk_crystal": {"cell": {"a": 4.358, "b": 16.832, "c": 12.41}, "sites": [["Pb", "4a", 0, 0, 0], ["Sn", "4c", 0, 0.3682, 0.25], ["I", "4c", 0, 0.7455, 0.25], ["Br", "4c", 0, 1.0123, 0.25], ["Br", "8f", 0, 0.3758, 0.0103]], "relaxed_in": "r²SCAN+rVV10", "starting_structure": "a calculated one from the Alexandria database"}}, "ground_state": {"method": "r²SCAN+rVV10", "program": "dft", "energy_above_hull_meV_per_atom": 76, "magnetic_order": "none"}, "notes_on_the_results": {"notes": ["By an estimate from runs of rigid layers, the crystal would gain 2.6 meV/Å² by sliding its layers to another stacking.", "Where the edges lie is less sure than the gap, since other valleys may come close.", "In HSE06, by the DFT code, at the same positions and without spin–orbit coupling, the layer's gap is 2.75 eV, indirect by 0.17 eV. The crystal's gap in HSE06 is 2.32 eV.", "In the DFT code's r²SCAN+rVV10, the layer's gap is 1.82 eV with spin–orbit coupling and 2.37 eV without."]}, "run_times": {"this_property": ["r²SCAN+rVV10 single point, 15 runs (12 atoms): from 23 s (48 k-points) to 40 s (12 k-points, cell with vacuum) on 4 vCPUs (Intel Xeon), summing to 7.1 min.", "r²SCAN+rVV10 single point, 39 runs (12 atoms, 48 k-points): 6 to 20 s each on 16 vCPUs, summing to 7.8 min.", "r²SCAN+rVV10 relaxation in a fixed cell, 5 runs (12 atoms, 12 k-points, cell with vacuum): from 14 s (5 steps) to 35 s (6 steps) on 16 vCPUs (Intel Xeon), summing to 1.8 min.", "r²SCAN+rVV10 single point with band energies, 4 runs (12 atoms, cell with vacuum): from 22 s (12 k-points, bands at 29 k-points) to 37 s (12 k-points, bands at 49 k-points) on 16 vCPUs (Intel Xeon), summing to 1.9 min.", "HSE06 single point with band energies (12 atoms, 6 k-points, bands at 4 k-points, cell with vacuum): 30 s on 32 vCPUs (AMD EPYC).", "HSE06 single point with band energies (12 atoms, 24 k-points, bands at 4 k-points): 30 s on 16 vCPUs (Intel Xeon).", "r²SCAN+rVV10+SOC single point with band energies, 2 runs (12 atoms, 8 k-points, cell with vacuum): 61 s (with a search for the band edges over many further k-points) and 74 s (bands at 14 k-points) on 16 vCPUs (Intel Xeon).", "Together these used 4.5 vCPU-hours."]}}